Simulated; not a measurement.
{"formula": "C12H20N2OSi", "space_group": "P2_1", "property": "relaxed structure and formation energy", "method": {"name": "r²SCAN+rVV10", "program": "dft", "known_error": "On molecular and organic crystals with hydrogen in our tests, none with a Hubbard U, it put 14 formation energies 0.1 eV per atom below their measured enthalpies, and made volumes 5% too small, on average. Its competing phases and elements may have used any of our builds. Put on one zero, their energies agreed within 0.13 meV per atom in nine of ten, but about one magnetic run in fifty ended in another state."}, "notes": ["The hull is built from a list of measured and predicted phases of these elements, in the same method. Most of those were relaxed by a learned potential and then loosely by DFT, which in a few left the potential's cell as it was.", "The formation energy leaves out zero-point energy, which matters with so much hydrogen.", "The cohesive energy is relative to free atoms, and not to free molecules.", "An organic compound can lie far above the hull and still keep, since its bonds change only over high barriers.", "The groups are judged by their atoms' distances, and leave out bonds to metals.", "A label such as N1 counts that element's sites, in the structure's order.", "The formation energy is relative to N₂ molecules, H₂ molecules, diamond Si, graphite and O₂ molecules.", "Our list of phases has no other structure of this formula, so none was compared.", "In a crystal of molecules, the gap in r²SCAN+rVV10 was typically 35 to 45% narrower than by G₀W₀ in our tests."], "values": {"formation_energy_eV_per_atom": -0.161, "energy_above_hull_meV_per_atom": 208, "cohesive_energy_eV_per_atom": 4.51, "band_gap_eV": 3.27, "gap_is_direct": false, "least_direct_gap_eV": 3.31, "density_g_per_cm3": 1.35, "volume_Å3_per_atom": 8.1, "magnetic_order": "none", "covalent_groups_of_non_metals_per_formula_unit": {"C12H20N2OSi": 1}, "dimensions_of_bonding": 0, "is_polar": true, "nearest_neighbours_Å": {"H–C": 1.09, "N–N": 1.24, "C–O": 1.4, "Si–O": 1.66}, "neighbours": {"N1 and N2": "1 N at 1.24 Å and 1 C at 1.47 to 1.49 Å (N–N–C 112 to 113°)", "H1, H2, H3, H4, H5, H6, H7, H8, H9, H10, H11, H12, H13, H14, H15, H16, H17, H18, H19 and H20": "1 C at 1.09 to 1.10 Å", "Si": "1 O at 1.66 Å and 3 C (1 at 1.86 and 2 at 1.87 Å) [SiOC₃ tetrahedron, angles 104 to 113°]", "C1, C3 and C9": "3 H at 1.09 Å and 1 Si at 1.86 to 1.87 Å", "C2, C8, C10 and C12": "1 H at 1.09 Å and 3 C at 1.53 to 1.56 Å", "C4 and C11": "1 H at 1.09 Å, 1 N at 1.47 to 1.49 Å and 2 C at 1.53 to 1.56 Å", "C5 and C6": "2 H at 1.09 Å (107 to 109° apart) and 2 C at 1.53 to 1.56 Å (C–C–C 95 to 104°)", "C7": "1 H at 1.10 Å, 1 O at 1.40 Å and 2 C at 1.53 and 1.56 Å", "O": "1 C at 1.40 Å and 1 Si at 1.66 Å (C–O–Si 127°)"}, "lowest_mixture_of_other_formulas": [{"formula": "CH4", "space_group": "I-43m", "share_of_atoms": 0.556, "formation_energy_eV_per_atom": -0.258, "structure_is_from": "the Materials Project"}, {"formula": "C", "share_of_atoms": 0.222}, {"formula": "NH3", "space_group": "P2_13", "share_of_atoms": 0.148, "formation_energy_eV_per_atom": -0.365, "structure_is_from": "the Materials Project"}, {"formula": "Si2ON2", "space_group": "Cmc2_1", "share_of_atoms": 0.046, "formation_energy_eV_per_atom": -1.873, "structure_is_from": "the Materials Project"}, {"formula": "SiO2", "space_group": "P3_221", "share_of_atoms": 0.028, "formation_energy_eV_per_atom": -3.055, "structure_is_from": "the Materials Project"}], "energy_above_that_mixture_meV_per_atom": 208}, "structure": {"cell": {"a": 6.046, "b": 7.828, "c": 12.505, "beta": 99.84}, "sites": [["N", "2a", 0.1388, 0.0005, 0.1067], ["N", "2a", 0.3167, 0.9251, 0.1415], ["H", "2a", 0.0572, 0.7623, 0.5228], ["H", "2a", 0.037, 0.8418, 0.8446], ["H", "2a", 0.1077, 0.9379, 0.4418], ["H", "2a", 0.0517, 0.2875, 0.7772], ["H", "2a", 0.0648, 0.2001, 0.9935], ["H", "2a", 0.0807, 0.0894, 0.7131], ["H", "2a", 0.0702, 0.4623, 0.4607], ["H", "2a", 0.2373, 0.3608, 0.3266], ["H", "2a", 0.2303, 0.1405, 0.2986], ["H", "2a", 0.2276, 0.4993, 0.0395], ["H", "2a", 0.1915, 0.6171, 0.7554], ["H", "2a", 0.2932, 0.5675, 0.1768], ["H", "2a", 0.3098, 0.1749, 0.8039], ["H", "2a", 0.3648, 0.4507, 0.9013], ["H", "2a", 0.3513, 0.9151, 0.8812], ["H", "2a", 0.4157, 0.0589, 0.5456], ["H", "2a", 0.3703, 0.6739, 0.3691], ["H", "2a", 0.3792, 0.855, 0.6851], ["H", "2a", 0.4729, 0.7453, 0.5022], ["H", "2a", 0.4695, 0.1939, -0.0141], ["Si", "2a", 0.2677, 0.3174, 0.6252], ["C", "2a", 0.0205, 0.3745, 0.5203], ["C", "2a", 0.1388, 0.3118, 0.1558], ["C", "2a", 0.1681, 0.208, 0.7408], ["C", "2a", 0.1756, 0.1754, 0.0706], ["C", "2a", 0.2712, 0.265, 0.268], ["C", "2a", 0.2838, 0.457, 0.1228], ["C", "2a", 0.3715, 0.6004, 0.7537], ["C", "2a", 0.4302, 0.1894, 0.0677], ["C", "2a", 0.4783, 0.1866, 0.5694], ["C", "2a", 0.4998, 0.3507, 0.1369], ["C", "2a", 0.4817, 0.5314, 0.867], ["C", "2a", 0.5209, 0.2761, 0.2526], ["O", "2a", 0.4034, 0.4963, 0.6663]], "relaxed_in": "r²SCAN+rVV10", "before_relaxation": {"source": "a measured one from the Crystallography Open Database", "space_group": "P2_1", "cell": {"a": 6.124, "b": 7.967, "c": 12.884, "beta": 98.93}, "sites": [["N", "2a", 0.1399, 0, 0.0968], ["N", "2a", 0.3151, 0.9263, 0.1319], ["H", "2a", 0.0265, 0.8127, 0.5041], ["H", "2a", 0.0324, 0.8326, 0.8568], ["H", "2a", 0.0478, 0.9695, 0.4329], ["H", "2a", 0.0654, 0.2857, 0.7625], ["H", "2a", 0.0988, 0.2019, 0.9965], ["H", "2a", 0.1012, 0.1131, 0.7091], ["H", "2a", 0.108, 0.4762, 0.4815], ["H", "2a", 0.1951, 0.3269, 0.3119], ["H", "2a", 0.1976, 0.1382, 0.2742], ["H", "2a", 0.2334, 0.493, 0.0535], ["H", "2a", 0.2392, 0.6163, 0.7488], ["H", "2a", 0.2704, 0.5436, 0.1745], ["H", "2a", 0.2897, 0.1894, 0.7919], ["H", "2a", 0.3709, 0.4797, 0.8993], ["H", "2a", 0.3816, 0.9109, 0.8667], ["H", "2a", 0.397, 0.0907, 0.5406], ["H", "2a", 0.402, 0.6594, 0.3806], ["H", "2a", 0.4344, 0.8377, 0.6919], ["H", "2a", 0.4744, 0.7497, 0.4886], ["H", "2a", 0.4779, 0.2045, 0.0021], ["Si", "2a", 0.2844, 0.3266, 0.6292], ["C", "2a", 0.0513, 0.4058, 0.5316], ["C", "2a", 0.1249, 0.3053, 0.1483], ["C", "2a", 0.1715, 0.2152, 0.7361], ["C", "2a", 0.1781, 0.1762, 0.0668], ["C", "2a", 0.2363, 0.2525, 0.2586], ["C", "2a", 0.2701, 0.452, 0.125], ["C", "2a", 0.399, 0.5983, 0.7553], ["C", "2a", 0.4303, 0.1946, 0.0711], ["C", "2a", 0.4742, 0.1901, 0.5678], ["C", "2a", 0.4843, 0.3495, 0.1428], ["C", "2a", 0.4867, 0.5362, 0.8677], ["C", "2a", 0.4877, 0.2679, 0.2516], ["O", "2a", 0.4411, 0.4868, 0.6761]]}}, "measured": ["Measured at 100 K: a = 6.124 Å, b = 7.967 Å, c = 12.884 Å and β = 98.93° (Liu et al., Organic letters, 2013; COD 1556169). The relaxed volume is 6.1% smaller. In the measured cell, the relaxed fractional coordinates put the farthest atom 0.47 Å from its measured place."], "notes_on_the_results": {"notes": ["DFT reaches this structure both by itself and after a learned potential has taken the relaxation's first steps. No distortion of lower symmetry was looked for, except any that an order of spins or orbitals brings, so the crystal may be unstable against one.", "Its volume ends 6% smaller than in the measured structure from which it began. The calculation leaves out thermal and zero-point expansion.", "The strongest bonds, judged by their lengths, form separate H₂₀SiC₁₂ON₂ groups, and the shortest contact between those is H–H at 1.96 Å. Between atoms other than H it is C–O at 3.49 Å.", "No moments survive from a start with parallel spins.", "The band gap is indirect, from the zone-boundary point k = (0, 0, 0.5) to a point near k = (0.47, 0.42, −0.31). The least direct gap lies at a point near k = (0.31, 0, 0.19). Here k is in the reciprocal axes of the conventional cell."]}, "run_times": {"relaxation_and_ground_state": ["The learned potential PET-MAD, first guess at the structure, which DFT may not use (72 atoms): 41 s on 4 vCPUs (AMD EPYC).", "r²SCAN+rVV10 single point, 2 runs (72 atoms, 16 k-points, spin-polarised): 18 to 21 s each on 16 vCPUs (AMD EPYC).", "r²SCAN+rVV10 relaxation, 3 runs (72 atoms): from 25 s (72 k-points, 2 steps) to 63 s (16 k-points, 17 steps) on 16 vCPUs (AMD EPYC), summing to 2.1 min.", "r²SCAN+rVV10 single point with band energies, 2 runs (72 atoms, 16 k-points): 29 s (bands at 36 k-points) and 30 s (bands at 57 k-points) on 16 vCPUs (AMD EPYC).", "Together these used 62 vCPU-minutes."]}}